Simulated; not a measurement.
{"formula": "VMo2Cr", "space_group": "P4/mmm", "property": "electric field gradients and quadrupole couplings", "method": {"name": "r²SCAN", "program": "dft", "known_error": "In our tests on 74 crystals, 83 quadrupole couplings of various elements lay typically 10% from the measured ones, and within 25% four times in five, though small ones can be far off."}, "notes": ["The gradients are for atoms at rest. Vzz is the tensor's principal value of largest size. A coupling is the size of eQVzz/h, for the isotope's tabulated quadrupole moment Q (Stone, IAEA, INDC(NDS)-0833, 2021).", "The remaining notes are on the crystal's structure and ground state.", "r²SCAN puts the magnetic metals Cr, Fe and Co too low in energy beside many of their compounds, so one that has been made can seem unstable, most of all where that element is among its competing phases."], "caution": "Some of these results are doubtful; see the notes after them.", "structure": {"cell": {"a": 4.284, "c": 3.03}, "sites": [["V", "1a", 0, 0, 0], ["Mo", "2e", 0, 0.5, 0.5], ["Cr", "1c", 0.5, 0.5, 0]], "relaxed_in": "r²SCAN", "starting_structure": "a calculated one from the Alexandria database"}, "values": {"sites": {"V": {"Vzz_1e21_V_per_m2": -0.51, "asymmetry": 0.0, "Vzz_axis": "along c", "isotope": "51V", "quadrupole_coupling_size_MHz": 0.64, "highest_NQR_line_MHz": 0.137}, "Mo": {"Vzz_1e21_V_per_m2": 1.32, "asymmetry": 0.6, "isotope": "95Mo", "quadrupole_coupling_size_MHz": 0.701, "highest_NQR_line_MHz": 0.198}, "Cr": {"Vzz_1e21_V_per_m2": 0.74, "asymmetry": 0.0, "isotope": "53Cr", "quadrupole_coupling_size_MHz": 2.69, "highest_NQR_line_MHz": 1.34}}}, "ground_state": {"method": "r²SCAN", "program": "dft", "energy_above_hull_meV_per_atom": 107, "magnetic_order": "none"}, "notes_on_the_results": {"notes": ["By Löwdin's projections, V's d orbitals hold 3.92 electrons, and dxy + dx²−y² − (dxz + dyz)/2 − dz² is 0.00, with z along the axis of Vzz. These counts move charge from anions to cations, so they compare only between sites with like neighbours, and to about 0.03 electron. A positive imbalance makes Vzz more positive, but uneven p orbitals, which aren't counted, often outweigh it.", "At Mo and Cr, a coarser mesh of k-points may change the gradient by up to a quarter, or by 0.04 × 10²¹ V/m² where it is small."]}, "run_times": {"this_property": ["r²SCAN single point with electric field gradients (4 atoms, 17,576 k-points): 17 s on 16 vCPUs (AMD EPYC).", "r²SCAN single point with electric field gradients (4 atoms, 7,056 k-points): 25 s on 4 vCPUs (AMD EPYC).", "r²SCAN single point (4 atoms, 3,630 k-points): 22 s on 4 vCPUs (AMD EPYC).", "Together these used 7.7 vCPU-minutes."]}}